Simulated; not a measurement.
{"formula": "NaZn(CO3)(OH)", "space_group": "Pc", "property": "electronic permittivity and Born charges", "method": {"name": "HSE06 perturbation theory, with the ions held, on the structure from r²SCAN", "program": "dft", "known_error": "In our tests of HSE06 on 19 crystals without moments, the electronic permittivity was typically 2% from the measured one, and at worst 35% too low, but no tested crystal was molecular or hydrogen-bonded."}, "notes": ["The indices and the reflectance, at normal incidence, hold well below the gap and above the vibrations, and the polarisability is by Clausius and Mossotti's relation. A single permittivity is a mean over directions, and the single index and the reflectance follow from the mean electronic permittivity. The principal indices are listed lowest first, and the birefringence is their spread.", "Tensors have x along a and y in the plane of a and b, and a Born tensor is that of the atom at its site's listed position, with a row for each direction of the field. An element's sites are numbered in the structure's order.", "The structure's stability wasn't tested in HSE06.", "The remaining notes are on the crystal's structure and ground state.", "The gap in r²SCAN is typically 20 to 30% too narrow, by our tests."], "values": {"electronic_permittivity": 2.49, "refractive_index": 1.58, "principal_refractive_indices": [1.519, 1.593, 1.623], "birefringence": 0.104, "reflectance_below_the_gap": 0.05, "electronic_polarisability_Å3_per_formula_unit": 6.65, "electronic_permittivity_tensor": [[2.32, 0, -0.05], [0, 2.54, 0], [-0.05, 0, 2.63]], "born_charges_e": [{"site": "Na", "mean": 1.18, "tensor": [[1.07, 0.05, -0.02], [0.02, 1.27, -0.05], [0, -0.05, 1.22]]}, {"site": "Zn", "mean": 2.06, "tensor": [[2.13, 0.09, -0.08], [0.03, 1.85, -0.2], [-0.11, -0.26, 2.21]]}, {"site": "H", "mean": 0.61, "tensor": [[0.38, 0.19, 0.28], [0.24, 0.77, 0.55], [0.21, 0.36, 0.68]]}, {"site": "C", "mean": 2.06, "tensor": [[0.65, -0.54, -0.38], [-0.58, 2.59, 0.36], [-0.28, -0.41, 2.94]]}, {"site": "O1", "mean": -1.44, "tensor": [[-0.75, 0.17, 0.01], [0.16, -1.63, 0.42], [0.03, 0.64, -1.95]]}, {"site": "O2", "mean": -1.49, "tensor": [[-0.81, 0.11, 0.29], [0.14, -1.29, -0.49], [0.26, -0.31, -2.36]]}, {"site": "O3", "mean": -1.49, "tensor": [[-0.91, 0.43, 0.06], [0.51, -2.14, -0.22], [-0.01, -0.08, -1.42]]}, {"site": "O4", "mean": -1.5, "tensor": [[-1.76, -0.13, -0.15], [-0.07, -1.41, -0.38], [-0.1, -0.24, -1.32]]}]}, "structure": {"cell": {"a": 3.36, "b": 5.452, "c": 9.245, "beta": 98.29}, "sites": [["Na", "2a", 0, 0.1647, 0], ["Zn", "2a", 0.4215, 0.3421, 0.3855], ["H", "2a", 0.8173, 0.0871, 0.2593], ["C", "2a", 0.4619, 0.2862, 0.6756], ["O", "2a", 0.3901, 0.4725, 0.5891], ["O", "2a", 0.4553, 0.313, 0.8143], ["O", "2a", 0.5397, 0.0774, 0.6235], ["O", "2a", 0.907, 0.1859, 0.3466]], "relaxed_in": "r²SCAN", "starting_structure": "a calculated one from the Open Quantum Materials Database"}, "ground_state": {"method": "r²SCAN", "program": "dft", "energy_above_hull_meV_per_atom": 0, "magnetic_order": "none"}, "run_times": {"this_property": ["HSE06 single point (16 atoms, 16 k-points): 12 s on 16 vCPUs (AMD EPYC).", "HSE06 DFPT permittivity and Born charges with their ground state (16 atoms, 16 k-points, further k-points of its own for the field's response): 48 s on 16 vCPUs (AMD EPYC).", "Together these used 16 vCPU-minutes."]}}